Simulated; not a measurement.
{"formula": "CaSbF5", "space_group": "Pbcm", "property": "Bader charges", "method": {"name": "r²SCAN, with Bader's analysis of the density", "program": "our DFT code", "known_error": "In our tests on over 100 crystals, our DFT code's and VASP's mean charges of an element differed by 0.01 e in the median, and by about 0.3 e at most, in perchlorates, where our DFT code's match a calculation with all the electrons."}, "notes": ["A Bader charge is not an oxidation state: in a salt it's usually smaller, and in an alloy it also counts how the atoms share the space.", "Our own script averages the atoms' charges, and gives any maximum of the density on a bond between two like atoms of a non-metal or metalloid to those atoms.", "The values leave out spin–orbit coupling.", "The remaining notes are on the crystal's structure and ground state.", "The gap of a halide in r²SCAN is typically 25 to 35% too narrow, by our tests."], "structure": {"cell": {"a": 4.107, "b": 8.27, "c": 11.381}, "sites": [["Ca", "4c", -0.0139, 0.25, 0], ["Sb", "4d", 0.3697, 0.0575, 0.25], ["F", "4d", 0.0236, 0.2212, 0.25], ["F", "8e", 0.0522, 0.5118, 0.6099], ["F", "8e", 0.5046, 0.7167, 0.1091]], "relaxed_in": "r²SCAN", "starting_structure": "a calculated one from the Open Quantum Materials Database"}, "values": {"mean_charges_e": {"Ca": 1.73, "Sb": 2.24, "F": -0.79}, "mean_basin_volumes_Å3": {"Ca": 11.7, "Sb": 17.2, "F": 13.5}}, "ground_state": {"method": "r²SCAN", "program": "our DFT code", "energy_above_hull_meV_per_atom": 12, "magnetic_order": "none"}, "run_times": {"this_property": ["Our DFT code, r²SCAN single point with Bader charges (28 atoms, 120 k-points): 9 s on 16 vCPUs (AMD EPYC)."]}}